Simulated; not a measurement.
{"formula": "PtS2", "space_group": "P-3m1", "property": "thermal expansion", "method": {"name": "the quasi-harmonic approximation to first order (Grüneisen's relation), by finite displacements in r²SCAN+rVV10", "program": "The DFT code for the forces and stresses, with our own scripts for the phonons and their sums", "known_error": "In our test of r²SCAN+rVV10 on four simple layered crystals, none of them a halide, a metal or a magnet, the mean coefficient was up to 15% from the measured one, and an axis's up to a third."}, "notes": ["The modes and the stiffness are kept as at 0 K, so above 300 K a real crystal's coefficient usually rises further than these do.", "The full quasi-harmonic approximation, which lets the crystal soften as it swells, tends to overshoot in insulators. Here the full approximation takes each frequency as a straight line in the strain. In our test on seven cubic crystals, a fifth to a third of its rise over the first-order value came from that simplification.", "The listed modes are at the volume of 0 K, and their Grüneisen parameters are for pressure from all sides. A single mode's is less sure than a group's, above all at a low frequency.", "Left out are defects, melting and other changes of phase, and any anharmonicity beyond the modes' shift with strain.", "A mean coefficient is over the directions, and at one temperature unless a range is named. The bulk moduli are Reuss's bound. Those at 0 and 300 K are the static lattice's at those temperatures' volumes, so they have only the softening that comes from swelling. The modes are grouped by frequency, and their Grüneisen parameters are weighted by heat capacity. Those, the thermal pressures and any compliances are at the volume of 0 K with zero-point motion, and the mean coefficient is the thermal pressure over three times the modulus there.", "Wavevectors q are in the reciprocal axes of the conventional cell.", "The values leave out spin–orbit coupling."], "caution": "Some of these results are doubtful; see the notes after them.", "structure": {"cell": {"a": 3.552, "c": 5.127}, "sites": [["Pt", "1a", 0, 0, 0], ["S", "2d", "1/3", "2/3", 0.2391]], "relaxed_in": "r²SCAN+rVV10", "starting_structure": "a measured one from the Crystallography Open Database"}, "values": {"mean_linear_expansion_at_300_K_1e-6_per_K": 11.0, "expansion_by_axis_at_300_K_1e-6_per_K": {"a": 2.7, "b": 2.7, "c": 28}, "thermal_pressure_by_axis_at_300_K_MPa_per_K": {"a": 1.4, "b": 1.4, "c": 0.77}, "compliances_at_0_K_per_TPa": {"S11 + S12": 4.72, "S13": -5.47, "S33": 56.6}, "mean_linear_expansion_by_temperature_1e-6_per_K": {"100 K": 7.2, "200 K": 9.9, "300 K": 11.0, "400 K": 11.4, "500 K": 11.6, "700 K": null, "1000 K": null, "1300 K": null}, "mean_linear_expansion_from_300_to_1000_K_1e-6_per_K": null, "fully_quasi_harmonic_expansion_at_300_K_1e-6_per_K": 12.1, "mean_gruneisen_parameter_at_300_K": 0.39, "mean_frequency_by_third_of_the_modes_cm-1": {"lowest": 117, "middle": 301, "highest": 340}, "gruneisen_parameter_by_third_of_the_modes": {"lowest": 0.6, "middle": 0.2, "highest": 0.3}, "part_of_mean_expansion_by_third_of_the_modes_1e-6_per_K": {"lowest": 6.5, "middle": 1.6, "highest": 2.9}, "thermal_pressure_at_300_K_MPa_per_K": 0.75, "zero_point_swelling_percent_of_volume": 0.47, "volume_at_300_K_Å3_per_atom": 18.9, "density_at_300_K_g_per_cm3": 7.59, "static_bulk_modulus_GPa": 24, "bulk_modulus_at_0_K_GPa": 23, "bulk_modulus_at_300_K_GPa": 21, "heat_capacity_at_constant_pressure_at_300_K_J_per_K_mol_atoms": 21.9, "specific_heat_at_300_K_J_per_g_K": 0.253, "calculated_wavevectors": [{"at": "Γ", "modes_as_cm-1_and_gruneisen_parameter": [[305, 0.26], [305, 0.26], [309, -0.02], [309, -0.02], [327, 0.07], [344, 0.18]]}, {"at": "A", "modes_as_cm-1_and_gruneisen_parameter": [[34, 5.5], [34, 5.5], [35, 5.2], [300, 0.13], [300, 0.13], [334, 0.71], [334, 0.71], [336, 0.06], [342, 0.34]]}, {"at": "q = (1/6, 0, 1/3)", "modes_as_cm-1_and_gruneisen_parameter": [[37, 3.0], [65, 1.5], [89, 0.4], [298, 0.09], [308, 0.17], [322, 0.2], [326, 0.71], [333, 0.28], [353, 0.17]]}, {"at": "q = (0, 1/6, 1/6)", "modes_as_cm-1_and_gruneisen_parameter": [[31, 2.4], [54, -0.1], [93, 0.7], [300, 0.04], [307, 0.25], [314, 0.19], [320, 0.26], [330, 0.17], [354, 0.19]]}, {"at": "q = (1/3, 0, 1/6)", "modes_as_cm-1_and_gruneisen_parameter": [[90, 1.3], [113, 0.4], [166, 0.1], [289, 0.2], [300, 0.14], [329, 0.76], [329, 0.37], [336, 0.38], [359, 0.13]]}, {"at": "q = (0, 1/3, 1/3)", "modes_as_cm-1_and_gruneisen_parameter": [[70, 0.3], [107, -0.1], [162, -0.1], [286, 0.14], [297, 0.11], [312, 0.16], [313, 0.08], [338, 0.27], [366, 0.31]]}, {"at": "M", "modes_as_cm-1_and_gruneisen_parameter": [[113, 0.8], [136, 0.1], [198, -0.1], [275, -0.03], [285, 0.12], [324, 0.21], [337, 0.42], [338, 0.82], [356, 0.25]]}, {"at": "L", "modes_as_cm-1_and_gruneisen_parameter": [[109, 0.5], [133, -0.1], [197, -0.11], [277, 0.0], [290, 0.22], [311, 0.07], [320, 0.11], [348, 0.67], [358, 0.29]]}, {"at": "q = (1/6, 1/6, 0)", "modes_as_cm-1_and_gruneisen_parameter": [[65, 0.9], [106, 0.5], [145, 0.2], [296, 0.14], [307, 0.25], [320, 0.39], [325, 0.34], [325, 0.28], [361, 0.2]]}, {"at": "q = (1/6, 1/6, 1/2)", "modes_as_cm-1_and_gruneisen_parameter": [[58, 1.0], [104, 0.4], [141, -0.1], [295, 0.18], [301, 0.08], [318, 0.56], [322, 0.09], [330, 0.24], [363, 0.24]]}, {"at": "q = (1/3, 1/6, 1/3)", "modes_as_cm-1_and_gruneisen_parameter": [[106, 0.9], [145, 0.1], [186, -0.04], [284, 0.13], [303, 0.24], [309, 0.15], [326, 0.44], [339, 0.57], [362, 0.21]]}, {"at": "q = (1/6, 1/3, 1/6)", "modes_as_cm-1_and_gruneisen_parameter": [[99, 0.6], [146, 0.1], [185, -0.09], [283, 0.12], [297, 0.09], [307, 0.12], [328, 0.39], [331, 0.43], [365, 0.29]]}, {"at": "K", "modes_as_cm-1_and_gruneisen_parameter": [[105, 0.5], [177, -0.09], [177, -0.09], [290, 0.07], [290, 0.07], [302, 0.3], [322, 0.16], [322, 0.16], [370, 0.35]]}, {"at": "H", "modes_as_cm-1_and_gruneisen_parameter": [[121, 1.1], [179, 0.03], [179, 0.03], [295, 0.18], [295, 0.18], [312, 0.62], [333, 0.48], [333, 0.48], [362, 0.13]]}]}, "measured": ["The measured heat capacity is 21.97 J/(K·mol of atoms), at 298.15 K, from a thermochemical table (quoted by the CRC Handbook of Chemistry and Physics, 2000).", "Measured: density 7.66 g/cm³ (hexagonal, powder).", "Measured: density 7.66 g/cm³ (298 K).", "Measured: density 7.85 g/cm³ (hexagonal, 298 K).", "Measured: heat capacity 65.8 J/(mol K) (298 K).", "Measured: heat capacity 15.75 cal/(mol K) (298 K).", "Measured: heat capacity 65.91 J/(mol K) (298.15 K, evaluated compilation).", "Measured: linear thermal expansion coefficient 37 10⁻⁶/K (Cd(OH)2 type, powder, along c, 293 to 523 K, high-temperature X-ray diffraction).", "Measured: linear thermal expansion coefficient 2.3 10⁻⁶/K (Cd(OH)2 type, powder, along a, 293 to 835 K, high-temperature X-ray diffraction).", "Measured: volume 18.26 Å³/atom (diffraction)."], "ground_state": {"method": "r²SCAN+rVV10", "program": "dft", "energy_above_hull_meV_per_atom": 0, "magnetic_order": "none"}, "notes_on_the_results": {"notes": ["The phonons are frozen waves at the 14 distinct wavevectors of a superlattice 16.0 Å across, in supercells of up to 18 atoms, with the crystal pulled and pushed by up to 0.8%. The modes that bend and part the layers lie in a small part of the zone, so our own scripts interpolate the force constants to a dense mesh, leaving out the long-range field of any polar mode. A superlattice 10.2 Å across was passed over, since it differs too much from the next.", "As a check, a set that samples the zone more coarsely (the 8 distinct wavevectors of a superlattice 12.3 Å across, in supercells of up to 18 atoms) gives a mean coefficient of 11.6 × 10⁻⁶/K and a mean Grüneisen parameter of 0.41. Along an axis the two sets' coefficients differ by up to 2.5 × 10⁻⁶/K.", "By 700 K its length along an axis has changed by over 1.7%, beyond which this first-order theory isn't trusted. At face value, and if the crystal stays solid, its mean coefficients in 10⁻⁶/K are 11.8 at 700 K, 11.9 at 1000 K, 12.0 at 1300 K and an average of 11.7 from 300 to 1000 K, none of which is counted as a result.", "In the coarser set of wavevectors, the Grüneisen parameters of the groups of modes differ by up to 0.05, and their mean frequencies by up to 1%.", "Modes with a negative Grüneisen parameter cancel 1% of what the rest adds to the mean coefficient. In the coarser set that share is 1%.", "In DFT the crystal has no imaginary mode at the wavevectors that were calculated for these numbers, at the volume that it has at rest. It is stable throughout the zone in the learned potentials PET-OMAD and PET-MAD, on structures that the potentials relaxed and DFT didn't.", "A separate calculation of its harmonic spectrum, by frozen waves, found no imaginary mode at its own wavevectors.", "The remaining notes are on the crystal's structure and ground state.", "At its size, the gap in r²SCAN+rVV10 is typically 20 to 40% too narrow, by our tests, and can be under half the real one."]}, "run_times": {"this_property": ["The learned potential PET-OMAD, relaxation, and quasi-harmonic phonons in supercells (3-atom unit cell): 46 s on 4 vCPUs (AMD EPYC).", "The learned potential PET-MAD, relaxation, and quasi-harmonic phonons in supercells (3-atom unit cell): 62 s on 4 vCPUs (AMD EPYC).", "The learned potential PET-OMat, relaxation (3 atoms): 12 s on 4 vCPUs (AMD EPYC).", "r²SCAN+rVV10 single point, 28 runs (3 atoms): from 7 s (1,125 k-points) to 23 s (960 k-points) on 4 vCPUs (AMD EPYC), summing to 7.4 min.", "r²SCAN+rVV10 single point, 304 runs: from 7 s (6 atoms, 448 k-points) to 41 s (18 atoms, 160 k-points) on 16 vCPUs (AMD EPYC), summing to 1.7 h.", "Together these used 28 vCPU-hours."]}}